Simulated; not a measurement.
{"material": "amorphous SiO₂/largely crystalline HfO₂ with an oxide layer of 75% Ga and 25% Be", "family": "dipole layers between amorphous silica and largely crystalline hafnia", "design": {"dopant": "Be", "codopant": "Ga", "share": 75}, "added_cations_1e14_per_cm2": {"Be": 1.81, "Ga": 5.44}, "method": "Learned potentials made this structure. NEP89 quenched the two films, and PET-MAD relaxed them, and then, with every mass set to 25 u, melted the middle of the stack at 5000 K, held it at 3200 K for 4.5 ps, cooled it to 1400 K in 9 ps and then to 100 K, and relaxed it. r²SCAN at 500 eV (PAW, Γ point, dipole correction) then relaxed it for up to 12 steps, towards 0.12 eV/Å. Atoms tagged 0 stayed where the potentials put them, and those tagged 2 moved as one body. The undoped stacks' and crystalline oxides' values were calculated beforehand in the DFT code, with the same PAW files. A threshold shift is the vacuum step of a blank, which is the same stack with a layer of HfO₂, less this stack's.", "check_against_measurements": "This method missed its check: for six elements, differences between mean shifts were 0.32 V off, where 0.25 was allowed and predicting no change gives 0.44. That supports a large change's direction, and not its size. The other quantities are unchecked. No measured shift was compared for Be. No measured shift was compared for Ga.", "limits": "There is no silicon channel, gate metal or fixed charge, and the layer was put at the interface by hand. The potentials have no explicit long-range electrostatics. PET-MAD's energies favour large dipoles more than r²SCAN's do, so it probably exaggerates differences between layers. The slab's free faces can set its gap. The melt's height is fixed by an assumed volume for each oxide, which the added thickness mostly repeats.", "note": "This is one small glass. Its step scatters from glass to glass by 0.6 to 1.2 V, depending on the layer, so only the mean of many is a prediction. A state's shares are as the DFT code divides it among the atoms, and another division would give other shares.", "zero_of_the_shifts": "The blank only adds HfO₂ to HfO₂, which should shift nothing, yet its vacuum step lies 0.26 ± 0.05 V from that of the stack with no layer, for an unknown cause. So the zero of these shifts is unsure by about that much, and those from the blank were mostly more negative than the measured ones.", "threshold_shift_of_all_cells_V": {"mean": 0.163, "standard_error": 0.08, "cells": 128, "mean_from_the_stack_with_no_layer": 0.428}, "r2SCAN": {"vacuum_step_hafnia_less_silica_eV": -1.34, "slab_gap_eV": 4.122, "highest_filled_state_shares": {"O": 0.94, "Si": 0.0, "Hf": 0.05, "Ga": 0.01, "Be": 0.0}, "lowest_empty_state_shares": {"O": 0.55, "Si": 0.02, "Hf": 0.25, "Ga": 0.16, "Be": 0.02}, "threshold_shift_V": 0.566, "largest_force_left_eV_per_angstrom": 0.085, "dopants": {"Be": {"effective_coordination_number": 2.96, "oxygen_bond_angstrom": 1.574, "share_of_its_oxygens_on_Si": 0.6, "share_of_its_oxygens_on_Hf": 0.6}, "Ga": {"effective_coordination_number": 4.28, "oxygen_bond_angstrom": 1.901, "share_of_its_oxygens_on_Si": 0.36, "share_of_its_oxygens_on_Hf": 0.73}}, "Si_O_Si_bridges": 41, "oxygens_on_one_Si": 14, "O_O_bonds": 0}, "structure_from_the_learned_potentials": {"cell_angstrom": [10.5, 10.5, 28.0], "elements": "O O O O O O Si O O O O Si O Si O O O O O O Si Si O O O Si O O Si Si O O Si O O O Si Si O O O Si O Si O Si O O O O O Si Si Si O O Si Si O Si O Si O Si O O O Si O O O Si O O O Hf O O O Hf Hf Hf O O O Hf Hf O O O O O O O O O O O Hf O O Hf O Hf O Hf O O Hf Hf O O Hf O O Hf Hf Hf O O O O O Hf Hf Hf O O O O O O Hf O O O Hf Hf O O Hf Hf O O O O Ga O Ga O O O O Be Ga O O O Ga Be Ga O Ga", "tags": "1000110101101101010001000110101111010011010010111001100011011011001000101211222212112122121222211111122121122121211221122221211112122112111222121111111111111111111", "positions_angstrom": [[9.311, 5.336, 13.26], [0.661, 9.747, 8.019], [6.392, 0.08, 5.755], [7.056, 6.276, 7.644], [9.044, 1.083, 11.656], [6.579, 4.431, 9.507], [3.548, 4.322, 8.266], [0.972, 1.182, 12.684], [1.014, 5.761, 5.396], [3.313, 0.437, 11.982], [7.106, 5.182, 15.301], [2.032, 4.522, 5.695], [3.552, 8.142, 12.005], [6.255, 8.929, 9.753], [0.21, 8.219, 5.901], [8.666, 2.186, 9.334], [8.786, 9.761, 6.744], [3.429, 5.091, 9.677], [6.623, 9.384, 8.169], [3.448, 2.837, 8.914], [7.683, 5.137, 8.575], [3.57, 9.567, 11.147], [4.848, 4.446, 7.297], [6.923, 8.059, 5.819], [3.56, 4.6, 5.044], [10.191, 6.586, 9.392], [4.917, 3.532, 11.293], [0.083, 6.417, 7.808], [1.576, 10.17, 9.261], [8.781, 2.547, 7.769], [2.187, 9.084, 10.311], [3.476, 5.613, 12.056], [0.027, 0.466, 11.607], [10.18, 9.408, 11.8], [0.452, 0.403, 5.641], [2.522, 3.008, 11.509], [10.4, 6.648, 6.198], [6.131, 1.59, 6.322], [0.852, 6.34, 10.509], [6.475, 5.445, 12.03], [1.228, 3.154, 5.246], [10.079, 3.925, 12.968], [7.602, 1.926, 6.881], [0.953, 1.858, 6.208], [9.632, 8.097, 9.641], [5.069, 4.354, 5.69], [8.851, 5.669, 9.602], [4.985, 9.788, 10.372], [7.369, 2.98, 11.551], [2.431, 1.623, 6.817], [10.278, 2.245, 7.262], [2.5, 1.753, 12.578], [8.75, 2.472, 10.917], [3.51, 1.493, 8.009], [5.62, 2.829, 5.37], [5.017, 1.381, 7.475], [6.001, 0.788, 15.807], [6.376, 4.144, 11.091], [8.871, 6.285, 5.711], [3.49, 4.245, 11.119], [0.708, 0.716, 10.136], [7.275, 6.494, 6.053], [5.936, 7.567, 13.335], [8.978, 8.57, 11.055], [2.263, 4.556, 7.307], [8.531, 4.134, 7.637], [7.588, 9.296, 10.654], [10.399, 9.663, 6.574], [6.222, 5.468, 5.298], [3.064, 0.186, 8.818], [5.804, 7.412, 10.111], [7.186, 9.444, 6.634], [4.232, 8.905, 18.042], [4.054, 10.265, 22.944], [4.839, 10.374, 15.212], [9.237, 8.117, 18.812], [9.291, 2.618, 20.943], [7.551, 7.825, 22.899], [7.556, 10.268, 22.947], [5.802, 3.866, 22.527], [5.961, 7.991, 18.881], [7.553, 1.208, 21.422], [7.429, 10.5, 15.662], [7.551, 1.974, 19.233], [4.052, 2.572, 22.894], [0.578, 0.138, 17.452], [4.057, 6.452, 21.421], [9.304, 0.088, 21.133], [4.104, 4.182, 15.775], [4.051, 5.016, 22.952], [9.544, 9.382, 17.197], [2.297, 2.612, 20.941], [0.557, 5.012, 22.956], [9.299, 7.866, 20.941], [5.806, 0.089, 21.129], [3.826, 3.963, 18.488], [9.599, 1.699, 17.065], [7.503, 9.163, 18.857], [2.369, 2.673, 18.804], [8.968, 4.322, 17.673], [3.938, 7.076, 15.755], [5.806, 9.117, 22.519], [5.8, 2.616, 20.938], [2.262, 7.982, 18.812], [7.552, 5.017, 22.956], [9.387, 2.738, 18.797], [9.361, 2.884, 13.969], [0.547, 2.57, 22.897], [9.301, 3.867, 22.531], [7.466, 6.456, 13.71], [5.805, 5.336, 21.137], [4.096, 6.71, 19.287], [7.554, 6.456, 21.426], [0.672, 9.265, 19.009], [6.206, 4.158, 17.534], [2.307, 9.114, 22.519], [0.558, 6.45, 21.424], [5.632, 2.593, 18.763], [1.276, 4.773, 15.754], [2.313, 7.861, 20.934], [7.546, 2.574, 22.899], [4.061, 7.823, 22.892], [9.305, 5.34, 21.144], [8.794, 1.594, 15.252], [4.053, 1.203, 21.419], [0.353, 5.469, 17.543], [0.49, 6.73, 19.278], [7.601, 6.601, 19.304], [0.556, 1.383, 19.196], [0.562, 7.82, 22.891], [3.972, 1.476, 19.347], [2.305, 5.334, 21.134], [9.304, 9.119, 22.524], [8.513, 7.673, 14.802], [1.012, 6.765, 13.348], [0.555, 10.261, 22.95], [4.19, 5.726, 17.286], [3.79, 8.94, 16.106], [1.106, 4.173, 13.353], [2.302, 0.086, 21.13], [0.553, 1.202, 21.424], [2.303, 3.866, 22.527], [2.222, 6.431, 17.552], [5.806, 7.865, 20.934], [5.613, 1.327, 17.261], [9.912, 3.498, 11.397], [2.079, 6.881, 11.806], [2.984, 2.173, 14.052], [7.597, 5.618, 17.347], [9.952, 0.079, 14.915], [9.25, 6.738, 17.276], [8.819, 7.374, 12.131], [6.023, 6.743, 17.304], [10.025, 6.648, 12.828], [2.457, 3.199, 15.462], [1.972, 9.318, 16.78], [2.003, 2.002, 16.902], [6.582, 2.194, 15.067], [5.922, 3.833, 15.645], [1.213, 5.396, 14.245], [5.152, 6.957, 11.818], [0.727, 3.945, 18.786], [8.855, 9.209, 15.514]]}, "structure_after_r2SCAN": {"cell_angstrom": [10.5, 10.5, 28.0], "elements": "O O O O O O Si O O O O Si O Si O O O O O O Si Si O O O Si O O Si Si O O Si O O O Si Si O O O Si O Si O Si O O O O O Si Si Si O O Si Si O Si O Si O Si O O O Si O O O Si O O O Hf O O O Hf Hf Hf O O O Hf Hf O O O O O O O O O O O Hf O O Hf O Hf O Hf O O Hf Hf O O Hf O O Hf Hf Hf O O O O O Hf Hf Hf O O O O O O Hf O O O Hf Hf O O Hf Hf O O O O Ga O Ga O O O O Be Ga O O O Ga Be Ga O Ga", "tags": "1000110101101101010001000110101111010011010010111001100011011011001000101211222212112122121222211111122121122121211221122221211112122112111222121111111111111111111", "positions_angstrom": [[9.376, 5.418, 13.164], [0.661, 9.747, 8.019], [6.392, 0.08, 5.755], [7.056, 6.276, 7.644], [9.074, 1.154, 11.687], [6.57, 4.419, 9.482], [3.548, 4.322, 8.266], [1.026, 1.194, 12.639], [1.014, 5.761, 5.396], [3.352, 0.481, 11.903], [7.112, 5.254, 15.139], [2.032, 4.522, 5.695], [3.57, 8.196, 11.974], [6.261, 8.948, 9.734], [0.21, 8.219, 5.901], [8.657, 2.173, 9.332], [8.786, 9.761, 6.744], [3.452, 5.12, 9.655], [6.623, 9.384, 8.169], [3.448, 2.837, 8.914], [7.683, 5.137, 8.575], [3.581, 9.6, 11.093], [4.848, 4.446, 7.297], [6.923, 8.059, 5.819], [3.56, 4.6, 5.044], [10.171, 6.608, 9.375], [4.916, 3.559, 11.294], [0.083, 6.417, 7.808], [1.57, 10.186, 9.251], [8.781, 2.547, 7.769], [2.174, 9.095, 10.303], [3.486, 5.673, 12.016], [0.043, 0.504, 11.586], [10.177, 9.448, 11.734], [0.452, 0.403, 5.641], [2.515, 3.042, 11.419], [10.4, 6.648, 6.198], [6.131, 1.59, 6.322], [0.841, 6.39, 10.482], [6.469, 5.484, 11.976], [1.228, 3.154, 5.246], [10.173, 4.036, 12.85], [7.602, 1.926, 6.881], [0.953, 1.858, 6.208], [9.609, 8.13, 9.559], [5.069, 4.354, 5.69], [8.836, 5.688, 9.602], [4.988, 9.809, 10.319], [7.406, 3.04, 11.55], [2.431, 1.623, 6.817], [10.278, 2.245, 7.262], [2.537, 1.791, 12.485], [8.774, 2.519, 10.899], [3.51, 1.493, 8.009], [5.62, 2.829, 5.37], [5.017, 1.381, 7.475], [5.952, 0.88, 15.523], [6.376, 4.163, 11.07], [8.871, 6.285, 5.711], [3.495, 4.289, 11.102], [0.709, 0.751, 10.107], [7.275, 6.494, 6.053], [5.971, 7.658, 13.25], [8.977, 8.626, 10.971], [2.263, 4.556, 7.307], [8.531, 4.134, 7.637], [7.587, 9.365, 10.62], [10.399, 9.663, 6.574], [6.222, 5.468, 5.298], [3.064, 0.186, 8.818], [5.817, 7.433, 10.09], [7.186, 9.444, 6.634], [4.185, 9.019, 17.736], [3.983, 10.426, 22.696], [4.79, 10.475, 14.918], [9.16, 8.265, 18.566], [9.219, 2.78, 20.694], [7.479, 7.986, 22.65], [7.485, 10.429, 22.698], [5.73, 4.027, 22.278], [5.878, 8.109, 18.626], [7.482, 1.369, 21.173], [7.368, 10.572, 15.386], [7.483, 2.084, 19.0], [3.98, 2.734, 22.645], [0.515, 0.276, 17.216], [3.985, 6.614, 21.172], [9.232, 0.25, 20.884], [4.077, 4.311, 15.539], [3.979, 5.177, 22.704], [9.473, 9.524, 16.974], [2.225, 2.773, 20.693], [0.485, 5.173, 22.708], [9.227, 8.027, 20.693], [5.734, 0.251, 20.881], [3.749, 4.095, 18.222], [9.516, 1.821, 16.833], [7.416, 9.284, 18.601], [2.305, 2.811, 18.563], [8.9, 4.461, 17.492], [3.826, 7.201, 15.49], [5.734, 9.279, 22.27], [5.728, 2.777, 20.69], [2.204, 8.141, 18.558], [7.48, 5.178, 22.708], [9.324, 2.859, 18.559], [9.51, 2.998, 13.881], [0.475, 2.731, 22.649], [9.229, 4.028, 22.283], [7.495, 6.526, 13.579], [5.734, 5.498, 20.888], [4.025, 6.867, 19.046], [7.482, 6.617, 21.178], [0.617, 9.415, 18.775], [6.168, 4.23, 17.321], [2.236, 9.276, 22.271], [0.486, 6.611, 21.176], [5.572, 2.678, 18.505], [1.266, 4.887, 15.601], [2.241, 8.023, 20.686], [7.474, 2.735, 22.651], [3.989, 7.984, 22.644], [9.233, 5.501, 20.896], [8.742, 1.693, 15.024], [3.982, 1.365, 21.171], [0.283, 5.604, 17.347], [0.416, 6.881, 19.038], [7.517, 6.733, 19.059], [0.488, 1.522, 18.963], [0.49, 7.982, 22.643], [3.899, 1.605, 19.096], [2.233, 5.495, 20.886], [9.233, 9.28, 22.276], [8.609, 7.752, 14.591], [1.023, 6.904, 13.279], [0.483, 10.422, 22.702], [4.092, 5.863, 17.015], [3.699, 9.07, 15.817], [1.205, 4.32, 13.206], [2.23, 0.247, 20.882], [0.481, 1.363, 21.175], [2.231, 4.027, 22.278], [2.149, 6.578, 17.335], [5.734, 8.026, 20.686], [5.564, 1.427, 16.981], [9.958, 3.55, 11.304], [2.087, 6.956, 11.743], [3.04, 2.238, 13.938], [7.528, 5.732, 17.138], [9.922, 0.195, 14.704], [9.176, 6.869, 17.055], [8.823, 7.404, 12.001], [5.938, 6.832, 17.061], [10.034, 6.775, 12.785], [2.426, 3.32, 15.262], [1.906, 9.454, 16.546], [1.926, 2.11, 16.676], [6.542, 2.296, 14.808], [5.892, 3.919, 15.45], [1.251, 5.539, 14.127], [5.143, 6.992, 11.784], [0.66, 4.074, 18.558], [8.818, 9.322, 15.284]]}, "run_times": ["melt and quench of 2 cells with the learned potential PET-MAD, 64 runs (163 atoms): 2,956 to 6,486 s each on 4 vCPUs (AMD EPYC).", "r²SCAN relaxation, 128 runs (163 atoms): 114 to 1,093 s each on 16 vCPUs (AMD EPYC, Intel Xeon).", "HSE06 single point, 4 runs (163 atoms): 380 to 1,127 s each on 16 vCPUs (AMD EPYC, Intel Xeon)."]}